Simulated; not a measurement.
{"reaction": "MoEt4 → MoHEt3 + C2H4", "what": "β-Hydride elimination from Et in tetraethylmolybdenum, in the gas", "ligands": {"Et": "ethyl"}, "about": "Each species is calculated as one uncharged molecule in vacuum, in its lowest form found, whatever its form in a real solid, liquid or vapour. Molecules are chosen to fill series, and some have never been made.", "series": ["β-Hydride elimination from Et in MEt4, in the gas", "β-Hydride elimination from X in MoX4, in the gas"], "method": {"program": "The DFT code, in Gaussian basis sets, with all electrons and scalar relativity (X2C).", "structures": "Shapes, conformers and spins were searched with the learned potential OrbMol-v2. The lowest few of each spin were then relaxed in PBE0-D3(BJ), which also gave the harmonic vibrations. That used x2c-TZVPPall on C and H, and the energies' basis on other atoms.", "energies": "Single points on those structures, each with a search for lower electronic states, in x2c-TZVPPall (quadruple zeta from K on) with added diffuse functions, and with no counterpoise correction. Open shells are unrestricted, and so is a singlet where that lowers it. Each species has the spin that is lowest in ωB97M-V, which is the main method. ωB97M(2) is a double hybrid. Its second-order term can fail badly for a partly filled d shell, above all in the first row.", "CCSD(T)": "On restricted Hartree–Fock orbitals, in x2c-TZVPPall, plus MP2's change on going to x2c-QZVPPall with added diffuse functions. Hf to Hg instead have cc-pwCVTZ-PP and cc-pwCVQZ-PP, with core potentials. The valence is correlated, with any shells just under it, and the rest is frozen. It isn't extrapolated to a complete basis.", "thermal_terms": "An ideal gas at 1 bar, of rigid rotors with PBE0-D3(BJ)'s unscaled harmonic vibrations. The entropy of modes under about 100 cm⁻¹ is damped by Grimme's formula. Only one conformer counts, so entropies and free energies of floppy molecules are rough. All the methods share these terms, and the spin–orbit shift.", "charges_and_bond_orders": "Intrinsic charges and spin populations come from the DFT code's own form of intrinsic atomic orbitals, and bond orders are Wiberg–Mayer indices in similar orbitals.", "spin_orbit_coupling": "Its shift is that of self-consistent two-component PBE0, in a triple-zeta basis with spin–orbit core potentials on heavy atoms. A light degenerate radical has its first-order lowering instead, and a free F, Cl or Br atom has its hydride's shift plus that lowering (an atom's from the DFT code's built-in PBE atom)."}, "check_against_measurements": "This kind of step is unchecked, as the check had no such case. On 16 measured enthalpies of reductive elimination (of H2, CH4, SiH4 or a halogen, mostly from groups 13 and 14), ωB97M-V is off by a mean of 11 kJ/mol (3.7%), and passes the marks that were set beforehand.", "check_of_the_search": "Of 139 random reactions that were searched again, with 2.5 times the effort and other random starts, 0 of 263 species and 2 of 32 saddles came out over 4 kJ/mol lower. The largest fall in a barrier was 41 kJ/mol (13%). The reaction enthalpies moved by a mean of 0.1 kJ/mol (0.04%). That leaves out 1 whose repeat hadn't ended.", "products_less_reactants": {"enthalpy_at_298_K_kJ_per_mol": {"ωB97M-V": 121.0, "PBE0-D3(BJ)": 138.7, "r²SCAN-D4": 131.6, "ωB97M(2)": 127.1, "CCSD(T)": 123.4}, "agreement": "The 5 values agree on its sign. They span 18 kJ/mol, or 15% of ωB97M-V's.", "its_parts_kJ_per_mol": {"ωB97M-V electronic energy": 136.7, "spin–orbit shift": 0.0, "PBE0-D3(BJ) zero-point energy": -17.1, "heating to 298 K": 1.4}, "PBE0-D3(BJ)_entropy_at_298_K_J_per_mol_K": 166, "ωB97M-V_Gibbs_energy_at_1_bar_kJ_per_mol": {"298 K": 72, "500 K": 36, "700 K": 1}, "D3(BJ)_dispersion's_part_of_PBE0's_value_kJ_per_mol": 14.3}, "barrier": {"path": "One step, in the reactant's spin, in which a hydrogen moves from the ligand's β carbon to the centre, through a four-membered ring. No other mechanism was searched, and one may be faster.", "search": "It's the lowest found in 40 tries with the learned potential OrbMol-v2, refined in PBE0-D3(BJ). Only the potential's own saddle, which lies close by, was followed downhill to both sides.", "check_against_measurements": "This reaction counts as unchecked, as the check had too few cases like it. A check on 9 measured activation energies (of β-hydride elimination from alkyls of B, Al and Ga, and of the decay of SiH4, Si2H6 and GeH4) missed its marks, as only 5 gave a saddle in PBE0. With ωB97M-V added for such saddles, 9 of the same cases give one, and ωB97M-V is off by a mean of 10 kJ/mol (6.3%), and most on Si2H6, whose saddle lies under its products. Its changes between like molecules are 83% off, and too few are clear for a verdict.", "from_the_separate_reactants_to_the_saddle_without_tunnelling": {"enthalpy_at_298_K_kJ_per_mol": {"ωB97M-V": 130.6, "PBE0-D3(BJ)": 151.8, "r²SCAN-D4": 145.6, "ωB97M(2)": 121.1, "CCSD(T)": 124.3}, "agreement": "The 5 values agree on its sign. They span 31 kJ/mol, or 24% of ωB97M-V's.", "its_parts_kJ_per_mol": {"ωB97M-V electronic energy": 141.8, "spin–orbit shift": 0.1, "PBE0-D3(BJ) zero-point energy": -5.0, "heating to 298 K": -6.4}, "PBE0-D3(BJ)_entropy_at_298_K_J_per_mol_K": -47, "ωB97M-V_Gibbs_energy_at_1_bar_kJ_per_mol": {"298 K": 144, "500 K": 150, "700 K": 155}, "D3(BJ)_dispersion's_part_of_PBE0's_value_kJ_per_mol": -4.1}, "saddle_in_PBE0-D3(BJ)": {"imaginary_wavenumber_cm⁻¹": 576, "breaking": [{"bond": "C–H", "length_Å": 1.868, "order": 0.19}, {"bond": "Mo–C", "length_Å": 2.352, "order": 0.42}], "forming": [{"bond": "Mo–H", "length_Å": 1.679, "order": 0.66}], "moving_hydrogen's_intrinsic_charge_e": -0.03, "centre's_intrinsic_charge_e": 0.92, "atoms_Å": "Mo 0.000 0.000 0.000; C -1.813 0.089 1.687; C -2.154 0.773 0.542; H -0.106 -0.655 1.542; H -1.450 0.615 2.560; H -2.176 -0.916 1.861; H -2.083 1.854 0.513; H -2.812 0.317 -0.189; C 0.815 2.379 0.145; C 1.130 1.351 1.197; H 1.687 2.753 -0.391; H 0.180 1.958 -0.706; H 0.212 3.212 0.507; H 0.734 1.601 2.180; H 2.188 1.112 1.273; C 2.890 -1.130 -0.530; C 1.800 -0.304 -1.206; H 2.536 -2.131 -0.268; H 3.774 -1.261 -1.165; H 3.232 -0.667 0.399; H 2.217 0.672 -1.489; H 1.525 -0.786 -2.154; C -1.060 -1.569 -1.661; C -0.482 -2.044 -0.355; H -0.548 -1.953 -2.543; H -2.135 -1.729 -1.753; H -0.959 -0.441 -1.803; H 0.379 -2.698 -0.470; H -1.217 -2.506 0.301"}}, "rates": {"method": "Transition-state theory for this one path, with no tunnelling or recrossing. It's capped where the step or its reverse would outrun the collisions of hard spheres 5 Å across. It's the forward rate alone, in the high-pressure limit, so a small molecule at a reactor's pressure can be far slower, and a surface far faster. The rates aren't checked against measurements, and an error of 10 kJ/mol changes one 8-fold at 300 °C. The methods share their entropies, whose error can be tenfold too, and isn't in the spread.", "200 °C": {"log10_of_the_rate_per_s": {"ωB97M-V": -3.5, "PBE0-D3(BJ)": -5.9, "r²SCAN-D4": -5.2, "ωB97M(2)": -2.5, "CCSD(T)": -2.8}, "spread_across_methods_in_powers_of_ten": 3.4, "in_ωB97M-V": {"set_by": "the saddle", "ΔH_kJ_per_mol": 129, "log10_of_the_prefactor_of_exp(−ΔH/RT)_per_s": 10.8}}, "300 °C": {"log10_of_the_rate_per_s": {"ωB97M-V": -0.8, "PBE0-D3(BJ)": -2.7, "r²SCAN-D4": -2.2, "ωB97M(2)": 0.1, "CCSD(T)": -0.2}, "spread_across_methods_in_powers_of_ten": 2.8, "in_ωB97M-V": {"set_by": "the saddle", "ΔH_kJ_per_mol": 129, "log10_of_the_prefactor_of_exp(−ΔH/RT)_per_s": 11.0}}, "400 °C": {"log10_of_the_rate_per_s": {"ωB97M-V": 1.2, "PBE0-D3(BJ)": -0.5, "r²SCAN-D4": 0.0, "ωB97M(2)": 1.9, "CCSD(T)": 1.7}, "spread_across_methods_in_powers_of_ten": 2.4, "in_ωB97M-V": {"set_by": "the saddle", "ΔH_kJ_per_mol": 128, "log10_of_the_prefactor_of_exp(−ΔH/RT)_per_s": 11.1}}}, "species": [{"species": "MoEt4", "name": "tetraethylmolybdenum", "formula": "C8H20Mo", "spin": "triplet", "⟨S²⟩_in_ωB97M-V": 2.02, "spins_tried": ["singlet", "triplet"], "electronic_energies_of_other_low_spins_over_this_one_kJ_per_mol": {"broken-symmetry singlet (a mixture of spins, with ⟨S²⟩ = 1.00 in ωB97M-V)": {"ωB97M-V": 38.3, "PBE0-D3(BJ)": 42.9, "r²SCAN-D4": 49.4, "ωB97M(2)": 37.7}}, "starts_relaxed": {"by the learned potential": 42, "by DFT, until clearly higher": 4}, "in_PBE0-D3(BJ)": {"bonds_to_the_centre": [{"ligand": "Et", "count": 4, "distances_Å": {"Mo–C": 2.095}, "bond_order": 0.9, "relaxed_force_constant_N_per_m": 214, "ligand's_intrinsic_charge_e": -0.28}], "angles_degrees": {"C–Mo–C": [109, 110]}, "centre's_charge_e": {"intrinsic": 1.1, "Bader": 1.54}, "centre's_intrinsic_spin_population": 2.11, "dipole_moment_D": 0.0, "highest_filled_level_eV": -5.53, "orbital_gap_eV": 4.62, "zero_point_energy_kJ_per_mol": 667.9, "entropy_at_298_K_J_per_mol_K": 534, "strongest_harmonic_infrared_bands_[cm⁻¹,km/mol]": [[503, 101], [565, 74], [3022, 167], [3082, 94], [3101, 104]], "atoms_Å": "Mo 0.000 0.000 0.000; C -2.851 0.441 0.938; C -1.962 0.680 -0.276; H -2.925 -0.624 1.177; H -2.466 0.948 1.826; H -3.872 0.804 0.781; H -1.916 1.749 -0.525; H -2.362 0.166 -1.162; C 2.385 0.773 1.697; C 0.914 1.121 1.515; H 2.854 1.356 2.495; H 2.521 -0.282 1.952; H 2.958 0.963 0.785; H 0.791 2.183 1.256; H 0.352 0.955 2.445; C 1.251 1.686 -2.188; C 1.081 0.227 -1.782; H 1.792 2.254 -1.427; H 1.810 1.793 -3.123; H 0.286 2.177 -2.337; H 0.560 -0.341 -2.566; H 2.058 -0.256 -1.638; C -0.797 -2.889 -0.450; C -0.039 -2.022 0.548; H -0.804 -3.945 -0.160; H -1.841 -2.577 -0.540; H -0.354 -2.836 -1.447; H 1.001 -2.362 0.653; H -0.494 -2.085 1.547"}}, {"species": "MoHEt3", "name": "triethylhydridomolybdenum", "formula": "C6H16Mo", "spin": "triplet", "⟨S²⟩_in_ωB97M-V": 2.02, "spins_tried": ["singlet", "triplet"], "electronic_energies_of_other_low_spins_over_this_one_kJ_per_mol": {"broken-symmetry singlet (a mixture of spins, with ⟨S²⟩ = 1.00 in ωB97M-V)": {"ωB97M-V": 38.9, "PBE0-D3(BJ)": 44.0, "r²SCAN-D4": 48.6, "ωB97M(2)": 38.2}}, "starts_relaxed": {"by the learned potential": 66, "by DFT, until clearly higher": 6}, "in_PBE0-D3(BJ)": {"bonds_to_the_centre": [{"ligand": "H", "count": 1, "distances_Å": {"Mo–H": 1.704}, "bond_order": 0.91, "relaxed_force_constant_N_per_m": 202, "ligand's_intrinsic_charge_e": -0.23}, {"ligand": "Et", "count": 3, "distances_Å": {"Mo–C": 2.086}, "bond_order": 0.92, "relaxed_force_constant_N_per_m": 217, "ligand's_intrinsic_charge_e": -0.26}], "angles_degrees": {"C–Mo–C": [111, 113], "C–Mo–H": [106, 107, 108]}, "centre's_charge_e": {"intrinsic": 1.01, "Bader": 1.5}, "centre's_intrinsic_spin_population": 2.15, "dipole_moment_D": 1.31, "highest_filled_level_eV": -5.86, "orbital_gap_eV": 4.71, "zero_point_energy_kJ_per_mol": 516.7, "entropy_at_298_K_J_per_mol_K": 481, "strongest_harmonic_infrared_bands_[cm⁻¹,km/mol]": [[528, 66], [1858, 270], [3026, 102], [3085, 65], [3105, 67]], "atoms_Å": "Mo 0.000 0.000 0.000; H -0.407 -0.556 -1.559; C -1.389 -0.063 2.698; C -1.493 -0.656 1.300; H -0.439 -0.314 3.178; H -1.466 1.027 2.680; H -2.182 -0.428 3.359; H -2.443 -0.379 0.820; H -1.459 -1.754 1.324; C -1.292 2.695 -0.360; C 0.067 2.084 -0.049; H -1.250 3.788 -0.407; H -2.033 2.438 0.402; H -1.677 2.349 -1.322; H 0.815 2.375 -0.800; H 0.442 2.423 0.929; C 2.424 -0.403 1.802; C 1.873 -0.800 0.439; H 3.426 -0.809 1.973; H 1.792 -0.769 2.615; H 2.499 0.682 1.908; H 2.533 -0.460 -0.372; H 1.792 -1.892 0.342"}}, {"species": "C2H4", "name": "ethylene", "formula": "C2H4", "smiles": "C=C", "spin": "singlet"}], "run_times": ["search over shapes, conformers and spins, with the learned potential OrbMol-v2, 3 runs (6 to 29 atoms): 14 to 234 s each on 4 vCPUs (AMD EPYC).", "PBE0-D3(BJ) relaxations and vibrations, in the DFT code (29 atoms): 981 s on 16 vCPUs (AMD EPYC).", "single points in four functionals, with PBE0's charges and bond orders, in the DFT code, 3 runs (29 atoms): 106 to 349 s each on 16 vCPUs (AMD EPYC).", "PBE0-D3(BJ) relaxations and vibrations, in the DFT code (23 atoms): 1,450 s on 8 vCPUs (AMD EPYC).", "single points in four functionals, with PBE0's charges and bond orders, in the DFT code, 2 runs (23 atoms): 174 to 440 s each on 8 vCPUs (AMD EPYC).", "PBE0-D3(BJ) relaxations and vibrations, in the DFT code (6 atoms): 10 s on 4 vCPUs (AMD EPYC).", "single points in four functionals, with PBE0's charges and bond orders, in the DFT code (6 atoms): 17 s on 4 vCPUs (AMD EPYC).", "PBE0 single points without and with spin–orbit coupling, in the DFT code, 3 runs (23 to 29 atoms): 87 to 147 s each on 8 vCPUs (AMD EPYC).", "CCSD(T) in a triple-zeta basis, and MP2 in a quadruple-zeta one, in the DFT code, 2 runs (29 atoms): 129 to 138 s each on one H200.", "CCSD(T) in a triple-zeta basis, and MP2 in a quadruple-zeta one, in the DFT code (23 atoms): 78 s on one H100.", "PBE0 single points without and with spin–orbit coupling, in the DFT code (6 atoms): 3 s on 4 vCPUs (AMD EPYC).", "CCSD(T) in a triple-zeta basis, and MP2 in a quadruple-zeta one, in the DFT code (6 atoms): 5 s on 4 vCPUs (AMD EPYC).", "search for the saddle point, with the learned potential OrbMol-v2 (29 atoms): 1,000 s on 4 vCPUs (AMD EPYC).", "PBE0-D3(BJ) saddle search and vibrations, in the DFT code (29 atoms): 205 s on 16 vCPUs (AMD EPYC)."]}